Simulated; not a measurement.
{"formula": "BaY2ZnS5", "space_group": "I4/mcm", "property": "electric field gradients and quadrupole couplings", "method": {"name": "r²SCAN", "program": "dft", "known_error": "In our tests on 74 crystals, 83 quadrupole couplings of various elements lay typically 10% from the measured ones, and within 25% four times in five, though small ones can be far off."}, "notes": ["The gradients are for atoms at rest. Vzz is the tensor's principal value of largest size. A coupling is the size of eQVzz/h, for the isotope's tabulated quadrupole moment Q (Stone, IAEA, INDC(NDS)-0833, 2021). A site's number counts its element's sites in the structure's order.", "The remaining notes are on the crystal's structure and ground state.", "The gap in r²SCAN is typically 20 to 30% too narrow, by our tests."], "caution": "Some of these results are doubtful; see the notes after them.", "values": {"sites": {"Ba": {"Vzz_1e21_V_per_m2": -5.03, "asymmetry": 0.0, "isotope": "137Ba", "quadrupole_coupling_size_MHz": 28.7, "highest_NQR_line_MHz": 14.3}, "Y": {"Vzz_1e21_V_per_m2": 1.48, "asymmetry": 0.89}, "Zn": {"Vzz_1e21_V_per_m2": -3.13, "asymmetry": 0.0, "Vzz_axis": "along c", "isotope": "67Zn", "quadrupole_coupling_size_MHz": 9.23, "highest_NQR_line_MHz": 2.77}, "S1": {"Vzz_1e21_V_per_m2": -4.39, "asymmetry": 0.0, "isotope": "33S", "quadrupole_coupling_size_MHz": 7.37, "highest_NQR_line_MHz": 3.68}, "S2": {"Vzz_1e21_V_per_m2": 3.81, "asymmetry": 0.59, "isotope": "33S", "quadrupole_coupling_size_MHz": 6.4, "highest_NQR_line_MHz": 3.38}}}, "structure": {"cell": {"a": 7.705, "c": 13.502}, "sites": [["Ba", "4a", 0, 0, 0.25], ["Y", "8h", 0.1617, 0.6617, 0], ["Zn", "4b", 0, 0.5, 0.25], ["S", "4c", 0, 0, 0], ["S", "16l", 0.1486, 0.6486, 0.3694]], "relaxed_in": "r²SCAN", "starting_structure": "a guess, made by putting other elements into another crystal's structure, and relaxing or resizing it with learned potentials"}, "ground_state": {"method": "r²SCAN", "program": "dft", "energy_above_hull_meV_per_atom": 83, "magnetic_order": "none"}, "notes_on_the_results": {"notes": ["Where the asymmetry is near 1, Vzz's sign and axis say little."]}, "run_times": {"this_property": ["r²SCAN single point with electric field gradients (18 atoms, 5×5×5 k-mesh): 17 s on 4 vCPUs (AMD EPYC)."]}}